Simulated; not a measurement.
{"formula": "LaYCuSi3", "space_group": "Fmmm", "property": "surface energy and work function", "of": {"face": "(1 1 1)", "termination": "2 Si, with LaY at 0.42 Å beneath it as cut"}, "method": {"name": "r²SCAN on a slab", "program": "dft", "known_error": "In our r²SCAN tests, work functions were 0.2 eV too low on average and up to 0.7 (37 faces of 16 crystals), and five elements' mean surface energies within 21% of measurement; compounds' are untested."}, "notes": ["The surface stress is rough: in our test on one face of a metal, it went from 0.8 to 1.9 N/m with the mesh and the thickness.", "The slab is bare and stoichiometric. A learned potential (PET-OMat) chose its cut and starting positions, from which r²SCAN relaxed it. A reconstruction may have been missed, and no other thickness was tried."], "structure": {"cell": {"a": 8.07, "b": 8.578, "c": 13.932}, "sites": [["La", "8h", 0, 0.2442, 0], ["Y", "8f", 0.25, 0.25, 0.25], ["Cu", "8i", 0, 0, 0.3324], ["Si", "8i", 0, 0, 0.1711], ["Si", "16n", 0.2451, 0, 0.4136]], "relaxed_in": "r²SCAN", "starting_structure": "a calculated one from the Open Quantum Materials Database", "slab": {"atoms": 24, "thickness_A": 10.8, "surface_cell": {"a": 5.89, "b": 8.05, "gamma": 110.1}}}, "values": {"surface_energy_J_per_m2": 1.16, "work_function_eV": 3.75, "tensile_surface_stress_averaged_over_directions_N_per_m": 1.2, "outer_atoms_move_out_from_slab_middle_A": {"Si": -0.11}}, "ground_state": {"method": "r²SCAN", "program": "dft", "energy_above_hull_meV_per_atom": 8, "magnetic_order": "none"}, "notes_on_the_results": {"notes": ["The cut breaks 13.5 La–Si (3.17 Å), 9.0 Y–Si (3.13 to 3.14 Å), 4.5 Si–Si (2.37 Å), 4.5 Y–Cu (3.16 Å) and 2.2 La–La (4.04 Å) bonds per nm², for the two new faces together.", "Another cut of this face gives 1.27 J/m²."]}, "run_times": {"this_property": ["The learned potential PET-OMat, first guess at the structure, which DFT may not use (12 atoms): 11 s on 4 vCPUs (AMD EPYC).", "The learned potential PET-OMat, screening and relaxations of candidate slabs, 3 runs (at most 112 atoms): from 28 s (1 face) to 2.1 min (13 faces) on 16 vCPUs (Intel Xeon), summing to 3.1 min.", "r²SCAN relaxation in a fixed cell, 5 runs (cell with vacuum): from 33 s to 96 s (both of those: 36 atoms, 25 k-points, 5 steps) on 16 vCPUs (Intel Xeon), summing to 5.2 min.", "r²SCAN single point, 8 runs: from 20 s (12 atoms, 784 k-points) to 80 s (36 atoms, 49 k-points, cell with vacuum) on 16 vCPUs (Intel Xeon), summing to 7.3 min.", "Together these used 4.2 vCPU-hours.", "These runs were for 5 cuts of its faces together."]}}